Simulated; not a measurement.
{"formula": "Pd3Be", "space_group": "Cmcm", "property": "electric field gradients and quadrupole couplings", "method": {"name": "r²SCAN", "program": "our DFT code", "known_error": "In our tests on 74 crystals, 83 quadrupole couplings of various elements lay typically 10% from the measured ones, and within 25% four times in five, though small ones can be far off."}, "notes": ["The gradients are for atoms at rest. Vzz is the tensor's principal value of largest size. A coupling is the size of eQVzz/h, for the isotope's tabulated quadrupole moment Q (Stone, IAEA, INDC(NDS)-0833, 2021). A site's number counts its element's sites in the structure's order."], "caution": "Some of these results are doubtful; see the notes after them.", "structure": {"cell": {"a": 2.871, "b": 9.532, "c": 7.64}, "sites": [["Pd", "4c", 0, 0.069, 0.25], ["Pd", "8f", 0, 0.3638, 0.0615], ["Be", "4c", 0, 0.7554, 0.25]], "relaxed_in": "r²SCAN", "starting_structure": "a calculated one from the Materials Project"}, "values": {"sites": {"Pd1": {"Vzz_1e21_V_per_m2": 2.56, "asymmetry": 0.38, "isotope": "105Pd", "quadrupole_coupling_size_MHz": 40.8, "highest_NQR_line_MHz": 11.9}, "Pd2": {"Vzz_1e21_V_per_m2": -2.19, "asymmetry": 0.75, "isotope": "105Pd", "quadrupole_coupling_size_MHz": 34.9, "highest_NQR_line_MHz": 9.62}, "Be": {"Vzz_1e21_V_per_m2": -0.06, "asymmetry": 0.34, "Vzz_axis": "along a", "isotope": "9Be", "quadrupole_coupling_size_MHz": 0.075, "highest_NQR_line_MHz": 0.038}}}, "ground_state": {"method": "r²SCAN", "program": "our DFT code", "energy_above_hull_meV_per_atom": 5, "magnetic_order": "none"}, "notes_on_the_results": {"notes": ["The gradient at Pd1 and Pd2 is what is left of large parts that cancel. In our repeats of gradients over 0.3 × 10²¹ V/m² that passed our other checks, our DFT code's and VASP's sizes differed by over a quarter at 3 of 36 sites of Pd and 12 of 55 of Pt.", "At Pd1 and Pd2, a coarser mesh of k-points may change the gradient by up to a quarter, or by 0.04 × 10²¹ V/m² where it is small.", "The remaining notes are on the crystal's structure and ground state.", "The crystal lies 5 meV per atom above another structure of this formula, one from our own calculations in space group P4/mmm."]}, "run_times": {"this_property": ["Our DFT code, r²SCAN single point with electric field gradients, 2 runs (8 atoms): 12 s (1,800 k-points) and 21 s (4,116 k-points) on 16 vCPUs (AMD EPYC)."]}}